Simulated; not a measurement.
{"formula": "Ba5Bi2OTe", "space_group": "P4/mmm", "property": "refractive index and optical absorption", "method": {"name": "r²SCAN+rVV10 by independent particles, moved to HSE06's gap, without excitons, local fields, phonons or spin–orbit coupling", "program": "dft", "known_error": "In our test on PbTe, whose gap spin–orbit coupling nearly closes, this method falsely made it a solar cell of 28% efficiency."}, "notes": ["If p, d or f levels of Bi and Te form a band edge, spin–orbit coupling mixes them, which can shrink the spread between polarisations.", "The onsets share the error of HSE06's gap. In our tests on 56 compounds of Tl, Pb or Bi, HSE06 without spin–orbit coupling missed the measured gap by 0.5 eV on average, and was usually too wide.", "The remaining notes are on the crystal's structure and ground state.", "The ground state's two gaps alone don't show whether spin–orbit coupling has inverted the bands.", "Without spin–orbit coupling, the gap in r²SCAN+rVV10 of a compound of Pb, Bi or Po can be far wider than the real one, as it is in PbTe and Bi₂Te₃.", "With spin–orbit coupling a gap in r²SCAN+rVV10 is usually too narrow, unless the bands are inverted, so it needn't be nearer the real one than the gap without."], "caution": "Some of these results are doubtful; see the notes after them.", "values": {"refractive_index_at_long_wavelengths": 2.86, "electronic_permittivity": 8.18, "refractive_index_at_589_nm": 3.33, "refractive_index_at_589_nm_by_polarisation": {"across c": 3.23, "along c": 3.52}, "birefringence_at_long_wavelengths": 0.068, "birefringence_at_589_nm": 0.289, "abbe_number": null, "onset_of_direct_absorption_at_1_per_μm_eV": 1.01, "onset_above_band_gap_eV": 0.04, "onset_of_direct_absorption_at_10_per_μm_eV": 1.8, "direct_absorption_at_589_nm_per_μm": 20, "efficiency_of_an_ideal_solar_cell_0.5_μm_thick_by_direct_absorption_percent": 28.8}, "structure": {"cell": {"a": 5.224, "c": 12.808}, "sites": [["Ba", "1a", 0, 0, 0], ["Ba", "2e", 0, 0.5, 0.5], ["Ba", "2h", 0.5, 0.5, 0.2615], ["Bi", "2g", 0, 0, 0.2948], ["O", "1d", 0.5, 0.5, 0.5], ["Te", "1c", 0.5, 0.5, 0]], "relaxed_in": "r²SCAN+rVV10", "starting_structure": "a calculated one from the Alexandria database"}, "ground_state": {"method": "r²SCAN+rVV10", "program": "dft", "energy_above_hull_meV_per_atom": 32, "magnetic_order": "none"}, "notes_on_the_results": {"notes": ["Spin–orbit coupling takes much of HSE06's gap, so this spectrum, which lacks it, may be far from the real one.", "Every transition is moved up by 0.24 eV, which makes the least direct gap 0.96 eV, as in HSE06. That is also its band gap.", "The transition across r²SCAN+rVV10's least direct gap, at Γ, is allowed: its Kane energy 2|p|²/m is 1.83 eV, as a mean over polarisations (2.8 across c and 0.00 along c). That is summed over the 2 transitions within about 0.03 eV of the lowest.", "Some polarisation reaches 1 per μm at 0.99 eV, and at 1.68 eV all of them do, a spread of 0.70 eV. By axis, it is first reached at 0.99 eV across c and 1.68 eV along c.", "Up to 8 eV, the mean ε₂, smoothed, has peaks of 7.2 at 2.4 eV, 8.7 at 4.1 eV and 5.5 at 6.2 eV.", "Light of 589 nm lies above the direct gap, so the index there is the real part of a complex one, which we haven't tested and which can change fast with the wavelength. The mean index doesn't rise from 656 nm to 486, where it is 3.41 and 2.87, so it has no Abbe number.", "Sunlight (AM1.5G) offers 50.2 mA/cm² above the band gap of 0.96 eV, of which a film 500 nm thick on a mirror, with no reflection at its front, absorbs 46.4. With only the radiative loss of a perfect absorber with that gap, a film's efficiency would be 28.8%.", "Spin–orbit coupling, which is left out, narrows the least direct gap by 0.58 eV, and may move the onsets by as much. A solar cell's efficiency could be far from this one.", "Spin–orbit coupling may invert these bands, which would make this spectrum's edge false."]}, "run_times": {"this_property": ["HSE06 single point with band energies (9 atoms, 75 k-points, bands at 3 k-points): 27 s on 16 vCPUs (AMD EPYC).", "r²SCAN+rVV10 single point with independent-particle optics, 2 runs (9 atoms, 100 k-points): 31 s (1 k-point for the optics, 42 empty bands) and 9.0 min (84 empty bands) on 4 vCPUs (AMD EPYC).", "Together these used 45 vCPU-minutes."]}}